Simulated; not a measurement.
{"formula": "Mn5SiP2", "space_group": "Immm", "property": "optical response and colour of a metal", "method": {"name": "r²SCAN", "program": "dft", "known_error": "In our tests on 21 metals, its reflectance near 633 nm missed the measured one by 4 percentage points in the median, but by 19 to 28 in copper, TiN and AuAl₂, and in an earlier test by 38 in VN."}, "notes": ["The spectrum is that of independent particles, without local fields or spin–orbit coupling. The free electrons' damping isn't calculated, but taken as 0.1 eV. The transitions between bands are smeared by 0.1 eV, and their lifetimes, which would smooth peaks and dips, are left out.", "A reflectance is a flat surface's at normal incidence, and the colour is that of its mirror reflection in daylight. They and ε are means over polarisations. The film is free-standing and has that mean ε, and the sunlight is AM1.5G. The sphere is far smaller than the wavelength, and a value for a range is a mean over photon energy.", "These are the figures of the magnetic order that is given, and can change much with that order. The plasma energy and colour can be far off if the moments are false. Its magnetic order, with its orbitals, has less symmetry than the structure, and so adds to any difference between polarisations. Domains, or warmth, would average that part out.", "The lowest plasmon is taken as the first energy at which ε₁ rises through zero with an ε₂ under 2, or under 5 if that zero is sharp. The strongest peak of energy loss can lie far higher. Over 8 eV ε₁ often grazes zero, so the plasmon can be many eV wide, and another zero could have counted. Its energy hasn't been tested against measurement.", "The remaining notes are on the crystal's structure and ground state.", "A non-collinear magnetic order, of which none was calculated, may be lower.", "r²SCAN can give a metal moments that are too large, or that the real one lacks, and can choose the wrong order.", "r²SCAN's large moments on Mn made several metals' volumes over 5% too large in our tests."], "caution": "The crystal's structure or ground state is in some doubt; see the notes after the results.", "structure": {"cell": {"a": 3.441, "b": 5.571, "c": 11.343}, "sites": [["Mn", "2a", 0, 0, 0], ["Mn", "8l", 0, 0.2408, 0.3729], ["Si", "2d", 0.5, 0, 0.5], ["P", "4i", 0, 0, 0.2041]], "relaxed_in": "r²SCAN", "starting_structure": "a calculated one from the Alexandria database"}, "values": {"unscreened_plasma_energy_of_free_electrons_eV": 3.1, "polarisation_of_plasmon_and_onset": "along a", "lowest_plasmon_eV": 19.26, "interband_onset_eV": null, "reflectance_percent": {"450 nm": 46, "550 nm": 48, "633 nm": 53, "650 nm": 53}, "permittivity_at_633_nm": {"ε1": 0.2, "ε2": 19}, "interband_ε2": {"0.5 eV": 68, "0.75 eV": 46, "1 eV": 34, "1.25 eV": 27, "1.5 eV": 21, "2 eV": 18, "3 eV": 12, "5 eV": 8.5}, "colour_CIELAB": {"L*": 76, "a*": 2, "b*": 3, "C*": 4}, "sunlight_absorbed_by_an_opaque_piece_percent": 45, "daylight_through_a_10_nm_film_percent": 28, "width_of_hyperbolic_range_eV": null, "absorption_of_a_small_sphere_in_water_um2_per_um3": {"400 to 700 nm": 16, "700 to 1350 nm": 5.8}, "mean_interband_ε2_from_800_to_2500_nm": 37}, "ground_state": {"method": "r²SCAN", "program": "dft", "energy_above_hull_meV_per_atom": 104, "magnetic_order": "ferrimagnetic", "kind_of_order_is_decided_in_this_method": false}, "notes_on_the_results": {"notes": ["The free electrons' plasma energy is 3.10 eV (3.6 along a, 2.8 along b and 2.8 along c). The plasmon is given for light polarised along a, where the crystal conducts best. That polarisation's ε₁ first rises through zero at 1.54 eV, but with an ε₂ of 19 that is too damped to count as a plasmon. The lowest zero that is sharp, or has little loss, is the plasmon at 19.26 eV.", "For light polarised along a, the ε₂ of the transitions between bands is already over 1 at 0.3 eV, the lowest energy that is looked at, so no onset is given. A clear window, in which it stays under 1 just above the plasmon, is looked for only where the plasmon lies under 5 eV.", "At 633 nm, by axis, ε is 1.1 + 19i along a, −0.83 + 18i along b and 0.33 + 20i along c. Depending on the polarisation, it reflects 52% along a, 53% along b and 53% along c, a contrast of 2 points by the unrounded values.", "The absorption of a small sphere of it in water has no strong, clear peak between 0.5 and 5 eV, but rises to 54 μm² per μm³ by 5 eV. The sphere's plasmon needs ε₁ near −3.5 and a small ε₂.", "From 1.28 eV to 2.62 eV, ε₁ is negative for one polarisation and positive for another, and that is the widest of several such stretches. But to count as hyperbolic it has to be larger in size than ε₂ in both, and no such range is 0.05 eV wide. Within that stretch it comes nearest at 1.46 eV, where ε is −1.8 + 20i along a, 0.09 + 21i along b and −0.37 + 24i along c.", "The order of its spins splits polarisations that the structure makes alike, so its contrast between polarisations and any hyperbolic range may owe something to that order, and aren't given as values.", "The remaining notes are on the crystal's structure and ground state.", "The magnetic order is undecided, since the runs disagree on how the lowest states rank.", "In its magnetic order, a distortion strains the crystal by up to 0.2% and shifts atoms by up to 0.03 Å, which is averaged out in the structure that is given."]}, "run_times": {"this_property": ["r²SCAN single point with independent-particle optics (8 atoms, 972 k-points, 107 bands, k·p interpolation between the k-points, spin-polarised): 77 s on 16 vCPUs (AMD EPYC)."]}}